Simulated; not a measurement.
{"film": "amorphous Ga₂O₃", "defect": "an oxygen vacancy", "method": "Plane-wave PAW DFT in VASP 6.6.1, with the potentials In_d, Ga_d_GW, Zn, O and H, at 450 eV, in a periodic amorphous cell of about 72 metal atoms, made self-consistent at the one k-point (¼, ¼, ¼). Each run begins with a rough one in PBEsol, which in a charged cell gives a BRMIX warning, as it starts from neutral atoms. Every run is a single point at a structure that r²SCAN relaxed in our DFT code, in a cell that a learned potential had quenched. A defect's structure is a minimum from a search about one site. It needn't be the lowest there, nor its charge the stable one. The cell has one defect for about 100 O, and a uniform background cancels any charge. Its O are matched to the perfect film's by the least movement, which also names any vacant site, and a distance from the defect is from the nearest of that site and its H. r²SCAN and LAK are meta-GGAs, and HSE06 is a screened hybrid. A shift is a core electron's binding energy, as XPS sees it, less its element's mean in the perfect cell. An initial-state shift has no hole, and is that of the depth of r²SCAN's 1s level, for the metals too. A shift with the hole comes from the cost in total energy of taking an electron from one atom's O 1s, In 3d, Ga 2p or Zn 2p shell and out of the cell, while the valence electrons relax, without spin, and the atoms and the other core electrons are held. That cost less the 1s level's depth is set against its mean over eight O, or two atoms of that metal, drawn at random from the perfect cell, and the difference is added to the initial-state shift. A defect's cell is aligned with the perfect one on the levels of the half of the atoms that lie furthest from the defect. The atoms described are any hydroxyl's O, the nearest metal to any H on metal and, where electrons are trapped, the nearby metal or pair of metals whose spheres gain most s electrons in r²SCAN. Beside an H, those must also match the metals that hold the electrons in our DFT code. If that leaves no O or no metal, the most changed one is added, which is that within 4 Å whose 1s level the defect moves most, up or down. In, Ga and Zn count as bonded to O within 2.65, 2.35 and 2.5 Å, and to H within 2.45, 2.2 and 2.25, and H to O within 1.3.", "film's_making": "The film is modelled by 8 cubic, periodic and stoichiometric cells of 180 atoms, with no surface and no hydrogen of their own. A learned potential cooled each from a melt, at 10 K/ps from 1,900 to 700 K, at no pressure. r²SCAN relaxed the cells to zero pressure, though a cube keeps a shear stress of about 1 GPa, and aged them: it put a vacancy (neutral, and +2) or a proton at each O, or a hydride beside each metal atom, relaxed, undid that and relaxed again, and kept any form that was over 0.04 eV lower with no O–O or metal–metal bond. A wider search can still find lower ones. A sputtered or ALD film isn't made so, and its structure may differ.", "known_errors": "An initial-state shift can have the wrong sign beside a defect: in our first 450 or so defects, r²SCAN's hole added 0.4 to 1.0 eV at a hydroxyl, and took 0.3 to 1.0 eV from a metal with trapped electrons, 0.2 ± 0.1 from a hydride's metal and 0.1 ± 0.2 from an O beside a vacancy. Beside a charged defect that was alone, with no free carriers, the shifts would be roughly 0.2 eV higher for each positive charge and lower for each negative one, which can be 100% of them, and that isn't added. The few drawn atoms leave the zero of the shifts with a hole unsure by about 0.04 eV, or 8% of a shift of 0.5 eV. In five defects' cells, a cutoff of 600 eV or four k-points moved r²SCAN's shifts by at most 0.01 eV, or 2% of their mean size. Between gases, such shifts were within about 5% of those of PySCF with all electrons, though each metal had only two or three gases. No larger cell was tried, and no second code has repeated a film.", "lab_check": "Against hydroxyls' measured O 1s shifts in eight crystalline hydroxides and oxyhydroxides, r²SCAN's were 14% (0.16 eV) off on average, mostly too small, which passes our bar of 25%. LAK's and HSE06's were 12% off. In amorphous InGaZnO₄, ZnGa₂O₄ and ZnAl₂O₄, seven separations of O 1s from a metal's line, less the same in that metal's own oxide, were 92% (0.23 eV) off in r²SCAN, which misses that bar, though the sources themselves scatter by 0.1 to 0.3 eV. The shifts of metal–metal bonds in GaSe and InSe had the right sign and were 33% too small, but are too few for a test. No shift at a vacancy or a hydride was checked.", "series": "XPS shifts: oxygen vacancies in amorphous Ga₂O₃", "cell": {"name": "cell 7, site 131", "atoms_with_no_defect": "Ga72 O108", "side_Å": 12.8, "film's_density_g/cm³": 5.26}, "charge": "+2", "metals_about_the_vacant_site_in_the_perfect_film": "Ga3", "atoms_within_4_Å_of_the_defect_or_described_below,_by_their_numbers_in_this_cell,_xyz_in_Å": "the vacant site: 0.00 0.00 0.00; O 159: 0.12 -1.54 -0.17; Ga 4: 1.36 -0.38 -1.03; Ga 19: -1.67 -1.04 0.36; O 77: 1.06 1.50 -0.95; O 158: -2.19 -0.36 -1.36; O 80: 0.05 0.30 2.75; Ga 39: 1.35 2.31 0.72; O 112: 2.46 0.93 1.36; O 132: -0.29 2.73 1.39; O 128: -1.35 -1.90 2.07; O 89: 1.18 -0.45 -2.86; Ga 25: 0.28 -2.75 1.74; Ga 37: 1.83 -0.08 2.77; O 149: -1.35 2.74 -1.30; O 133: 2.87 -1.50 -0.74; O 106: 1.91 -1.80 2.05; Ga 34: -2.44 1.38 -1.82; O 122: -3.22 -0.20 1.15; O 144: -2.31 -2.71 -0.43; Ga 11: 0.31 2.80 -2.27; Ga 43: -0.60 -3.47 -1.06; Ga 23: -1.57 -0.65 3.42; Ga 9: -0.26 -0.07 -3.95", "about_this_form": ["The film doesn't go back once this defect is undone, so its changes include a lasting rearrangement."], "atoms": [{"line": "O 1s of atom 159", "is": "the most changed O within 4 Å", "neighbours_(and_how_many_O_each_metal_has)": "Ga at 1.91 Å (4 O), Ga at 1.93 Å (5 O), Ga at 2.24 Å (5 O), Ga at 2.27 Å (5 O)", "from_the_defect_Å": 1.55, "in_the_perfect_film": "Ga at 1.83 Å (4 O), Ga at 1.85 Å (5 O), Ga at 1.89 Å (5 O)", "moved_from_there_Å": 1.11, "initial-state_shift_in_r²SCAN_eV": 0.44, "of_which_the_change_from_the_perfect_film_eV": 0.63, "shift_with_the_hole_eV": {"r²SCAN": 0.11, "LAK": 0.11, "HSE06": 0.1}}, {"line": "Ga 2p of atom 43", "is": "the most changed metal within 4 Å", "neighbours": "O at 1.88, 1.93, 1.97, 2.02 and 2.24 Å; nearest metal Ga at 2.70 Å", "from_the_defect_Å": 3.68, "in_the_perfect_film": "O at 1.85, 1.89, 1.93, 1.96 and 2.10 Å; nearest metal Ga at 2.77 Å", "moved_from_there_Å": 0.26, "initial-state_shift_in_r²SCAN_eV": 0.79, "of_which_the_change_from_the_perfect_film_eV": 0.68, "shift_with_the_hole_eV": {"r²SCAN": 0.69, "LAK": 0.75, "HSE06": 0.73}}], "other_atoms_within_4_Å": {"columns": "the atom (and its neighbours), its distance from the defect in Å, its initial-state shift in r²SCAN, and the change in that from the perfect film, in eV", "rows": ["Ga 4 (4 O) 1.76 0.34 0.23", "Ga 19 (5 O) 2.00 0.41 0.14", "O 77 (Ga3) 2.07 0.18 0.38", "O 158 (Ga3) 2.60 0.43 0.24", "O 80 (Ga3) 2.76 -0.52 0.23", "Ga 39 (4 O) 2.76 0.04 0.29", "O 112 (Ga3) 2.96 -0.07 0.13", "O 132 (Ga3) 3.08 -0.21 -0.01", "O 128 (Ga3) 3.12 0.34 0.16", "O 89 (Ga3) 3.12 -0.10 -0.18", "Ga 25 (5 O) 3.27 0.37 0.35", "Ga 37 (4 O) 3.32 -0.19 0.10", "O 149 (Ga3) 3.32 0.42 -0.08", "O 133 (Ga3) 3.33 0.38 0.22", "O 106 (Ga3) 3.33 0.53 0.35", "Ga 34 (4 O) 3.34 0.41 0.02", "O 122 (Ga3) 3.43 0.44 0.07", "O 144 (Ga4) 3.58 0.52 0.22", "Ga 11 (5 O, was 6 O) 3.62 0.27 0.18", "Ga 23 (5 O) 3.83 -0.34 0.07", "Ga 9 (4 O) 3.96 -0.01 -0.08"]}, "initial-state_shifts_in_r²SCAN_of_the_cell's_107_O": {"mean_change_from_the_perfect_film_of_the_13_within_4_Å_eV": 0.18, "greatest_eV": {"here": 0.88, "at_the_same_sites_in_the_perfect_film": 0.9}, "number_over_+0.8_eV": {"here": 3, "at_the_same_sites_in_the_perfect_film": 2}}, "rough_addition_to_the_shifts_beside_the_defect_if_it_were_alone,_with_no_background_or_free_carriers,_as_a_point_charge_in_the_film's_calculated_static_permittivity_eV": 0.47, "mean_seconds_for_one_hole_on_16_vCPUs,_with_the_last_two_starting_from_r²SCAN's_orbitals": {"the start in PBEsol": 357, "r²SCAN": 466, "LAK": 448, "HSE06": 2966}, "run_times": ["r²SCAN ground state, with core levels and field gradients, in VASP, 2 runs (179 to 180 atoms): 592 to 1,113 s each on 16 vCPUs (AMD EPYC).", "single points with a core hole in r²SCAN, then LAK, then HSE06, in VASP, 2 runs (179 atoms): 3,646 to 4,830 s each on 16 vCPUs (AMD EPYC).", "LAK ground state, with core levels and field gradients, in VASP (179 atoms): 625 s on 16 vCPUs (Intel Xeon).", "HSE06 ground state, with core levels and field gradients, in VASP (179 atoms): 5,049 s on 16 vCPUs (Intel Xeon)."]}